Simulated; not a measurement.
{"formula": "ZrO2", "space_group": "Fm-3m", "property": "surface energy and band edges", "of": {"face": "(2 1 1)", "termination": "half a plane of ZrO2, with ZrO2 at 1.04 Å beneath it as cut"}, "method": {"name": "r²SCAN on a slab, with HSE06 for the band edges that are marked so", "program": "dft", "known_error": "In our tests on ten faces, ionisation energies were on average 0.4 eV off in HSE06 and 0.8 in r²SCAN, and up to 1.1 and 1.7 too low (MgO), and seven faces' affinities 0.3 and 0.4 eV off on average, and up to 0.9 and 1.2; the surface energy is untested."}, "notes": ["The band edges are the crystal's own, and leave out the face's states in the gap.", "The cut leaves half of one plane on each side, and a face that ends in a whole plane can have very different values.", "The cut breaks 25.2 Zr–O (2.20 Å) bonds per nm², for the two new faces together.", "The slab is bare and stoichiometric. A learned potential (PET-OMat) chose its cut and starting positions, from which r²SCAN relaxed it, with its middle held. A reconstruction may have been missed.", "The remaining notes are on the crystal's structure and ground state.", "A real form can lie above another if it is made at high pressure or temperature. DFT can also misrank two forms, as r²SCAN puts rutile above anatase, and hcp Co above bcc.", "The gap in r²SCAN is typically 20 to 30% too narrow, by our tests."], "caution": "Some of these results are doubtful; see the notes after them.", "structure": {"cell": {"a": 5.089}, "sites": [["Zr", "4a", 0, 0, 0], ["O", "8c", 0.25, 0.25, 0.25]], "relaxed_in": "r²SCAN", "starting_structure": "a measured one from the Crystallography Open Database", "slab": {"atoms": 90, "thickness_A": 15.6, "surface_cell": {"a": 7.2, "b": 9.52, "gamma": 67.8}}}, "values": {"surface_energy_J_per_m2": null, "ionisation_energy_eV": 6.64, "electron_affinity_eV": 2.76, "ionisation_energy_hse06_eV": 7.32, "electron_affinity_hse06_eV": 2.34, "gap_at_face_eV": 3.72, "filled_surface_states_above_valence_top_eV": 0.17, "tensile_surface_stress_averaged_over_directions_N_per_m": 1.1, "outer_atoms_move_out_from_slab_middle_A": {"Zr": -0.28, "O": 0.14}}, "measured": ["Measured on ZrO2 (phase not stated): electron affinity 2.5 eV.", "Measured on ZrO2 (phase not stated): electron affinity 2.07 eV."], "ground_state": {"method": "r²SCAN", "program": "dft", "energy_above_hull_meV_per_atom": 56, "magnetic_order": "none"}, "notes_on_the_results": {"notes": ["Relaxed in a learned potential, the crystal would itself distort in this face's cell. That may have lowered the surface energy by up to 0.16 J/m², so it isn't given as a value. The slab's free planes may have distorted too, so its other values are less sure.", "Relaxing moves O atoms by up to 1.7 Å, so the values are of a face that has rearranged, and may no longer end as it was cut.", "The surface stress isn't converged with thickness: a thinner slab gives 1.4 N/m.", "Another cut of this face, which the learned potential puts about as low or lower, wasn't calculated to the end or failed a check.", "The remaining notes are on the crystal's structure and ground state.", "The crystal lies 56 meV per atom above another structure of this formula, a measured one (COD 2300296) in space group P2_1/c."]}, "run_times": {"this_property": ["The learned potential PET-OMat, first guess at the structure, which DFT may not use (3 atoms): 13 s on 4 vCPUs (AMD EPYC).", "The learned potential PET-OMat, screening and relaxations of candidate slabs, 3 runs (at most 128 atoms): from 43 s (1 face) to 1.7 min (7 faces) on 16 vCPUs, summing to 3.4 min.", "r²SCAN relaxation in a fixed cell, 2 runs (25 k-points, cell with vacuum): 7 s (15 atoms, 4 steps) and 9 s (21 atoms, 2 steps) on 4 vCPUs (AMD EPYC).", "r²SCAN relaxation in a fixed cell, 6 runs (cell with vacuum): from 9 s (30 atoms, 10 k-points, 6 steps) to 48 s (90 atoms, 6 k-points, 7 steps) on 16 vCPUs (AMD EPYC), summing to 2.1 min.", "r²SCAN single point, 12 runs: from 4 s (3 atoms, 324 k-points) to 33 s (60 atoms, 4 k-points, cell with vacuum) on 4 vCPUs, summing to 2.6 min.", "r²SCAN single point, 4 runs (cell with vacuum): from 11 s (60 atoms, 9 k-points) to 28 s (90 atoms, 9 k-points) on 16 vCPUs (AMD EPYC), summing to 65 s.", "r²SCAN single point with band energies, 2 runs: 3 s (3 atoms, 6×6×6 k-mesh, bands at 1 k-point) and 14 s (21 atoms, 36 k-points, bands at 19 k-points, cell with vacuum) on 4 vCPUs (AMD EPYC).", "r²SCAN single point with band energies, 3 runs (cell with vacuum): from 25 s (45 atoms, 18 k-points, bands at 31 k-points) to 60 s (90 atoms, 9 k-points, bands at 17 k-points) on 16 vCPUs (AMD EPYC), summing to 1.9 min.", "HSE06 single point with band energies (3 atoms, 6×6×6 k-mesh, bands at 2 k-points): 5 s on 16 vCPUs (AMD EPYC).", "HSE06 single point, 4 runs (cell with vacuum): from 19 s (15 atoms, 16 k-points) to 17 min (60 atoms, 4 k-points) on 16 vCPUs (AMD EPYC), summing to 25 min.", "Together these used 9.1 vCPU-hours.", "These runs were for 4 cuts of its faces together."]}}